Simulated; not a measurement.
{"formula": "BaHfS3", "space_group": "R-3c", "property": "electric field gradients and quadrupole couplings", "method": {"name": "r²SCAN", "program": "dft", "known_error": "In our tests on 74 crystals, 83 quadrupole couplings of various elements lay typically 10% from the measured ones, and within 25% four times in five, though small ones can be far off."}, "notes": ["The gradients are for atoms at rest. Vzz is the tensor's principal value of largest size. A coupling is the size of eQVzz/h, for the isotope's tabulated quadrupole moment Q (Stone, IAEA, INDC(NDS)-0833, 2021).", "Spin–orbit coupling is left out, which can move the gradients at and beside Hf. In our tests it moved some heavy elements' by next to nothing, and Bi's in Bi₂Se₃ by over half.", "The remaining notes are on the crystal's structure and ground state.", "The gap in r²SCAN is typically 20 to 30% too narrow, by our tests.", "With spin–orbit coupling a gap in r²SCAN is usually too narrow, so it needn't be nearer the real one than the gap without."], "caution": "The crystal's structure or ground state is in some doubt; see the notes after the results.", "values": {"sites": {"Ba": {"Vzz_1e21_V_per_m2": 3.49, "asymmetry": 0.0, "isotope": "137Ba", "quadrupole_coupling_size_MHz": 19.9, "highest_NQR_line_MHz": 9.95}, "Hf": {"Vzz_1e21_V_per_m2": 2.39, "asymmetry": 0.0, "isotope": "177Hf", "quadrupole_coupling_size_MHz": 195, "highest_NQR_line_MHz": 41.8}, "S": {"Vzz_1e21_V_per_m2": 2.21, "asymmetry": 0.64, "Vzz_axis": "at 14° to its shortest bond (to Hf)", "isotope": "33S", "quadrupole_coupling_size_MHz": 3.71, "highest_NQR_line_MHz": 1.98}}}, "structure": {"cell": {"a": 7.092, "c": 17.005}, "sites": [["Ba", "6a", 0, 0, 0.25], ["Hf", "6b", 0, 0, 0], ["S", "18e", 0.4467, 0, 0.25]], "relaxed_in": "r²SCAN", "starting_structure": "a calculated one from the Alexandria database"}, "ground_state": {"method": "r²SCAN", "program": "dft", "energy_above_hull_meV_per_atom": 7, "magnetic_order": "none"}, "notes_on_the_results": {"notes": ["By Löwdin's projections, S's p orbital along the axis of Vzz holds 1.54 electrons, and the two across it 1.61 each on average. These counts move charge from anions to cations, so they compare only between sites with like neighbours, and to about 0.03 electron. In our tests an imbalance of under 0.2 electron followed the gradient poorly.", "The remaining notes are on the crystal's structure and ground state.", "The crystal lies 7 meV per atom above another structure of this formula, one from the Materials Project in space group Pnma."]}, "run_times": {"this_property": ["r²SCAN single point with electric field gradients (10 atoms, 196 k-points): 12 s on 4 vCPUs (AMD EPYC).", "r²SCAN single point (10 atoms, 196 k-points): 15 s on 4 vCPUs (AMD EPYC).", "Together these used 1.8 vCPU-minutes."]}}